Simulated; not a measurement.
{"formula": "InAs3O9", "space_group": "Cc", "property": "band gap", "method": {"name": "HSE06, without phonons or spin–orbit coupling, but for the values that name the coupling", "program": "dft"}, "structure": {"cell": {"a": 14.085, "b": 6.863, "c": 10.037, "beta": 128.02}, "sites": [["In", "4a", 0, 0.2338, 0], ["As", "4a", 0.1374, 0.4209, 0.8239], ["As", "4a", 0.2591, 0.0596, 0.7786], ["As", "4a", 0.3616, 0.393, 0.6772], ["O", "4a", 0.0302, 0.3335, 0.8267], ["O", "4a", 0.0985, 0.4853, 0.1458], ["O", "4a", 0.1301, -0.0002, 0.0969], ["O", "4a", 0.2202, 0.4024, 0.4793], ["O", "4a", 0.2457, 0.2408, 0.8896], ["O", "4a", 0.3417, 0.1062, 0.423], ["O", "4a", 0.3522, 0.161, 0.7378], ["O", "4a", 0.3628, 0.4449, 0.2987], ["O", "4a", 0.4773, 0.3903, 0.6751]], "relaxed_in": "r²SCAN", "starting_structure": "a calculated one from the Alexandria database"}, "values": {"band_gap_eV": 4.54, "gap_type": "direct", "valence_top_at": "Γ", "conduction_bottom_at": "Γ", "least_direct_gap_eV": 4.54, "band_gap_with_spin_orbit_eV": 4.54}, "ground_state": {"method": "r²SCAN", "program": "dft", "energy_above_hull_meV_per_atom": 22, "band_gap_eV": 3.35, "magnetic_order": "none"}, "notes_on_the_results": {"notes": ["Spin–orbit coupling doesn't change the gap in r²SCAN on this structure, and so is taken not to change HSE06's."], "on_the_method": {"known_error": "In our tests on crystals other than halides to which it gave 4 to 6 eV, HSE06 missed 14 measured band gaps by 0.4 eV on average, nearly always too narrow, and 28 edges of absorption by as much, either way."}}, "run_times": {"this_property": ["HSE06 single point with band energies (26 atoms, 18 k-points, bands at 4 k-points): 45 s on 16 vCPUs (AMD EPYC).", "r²SCAN+SOC single point with band energies (26 atoms, 30 k-points, with a search for the band edges over many further k-points): 1.7 min on 16 vCPUs (AMD EPYC).", "Together these used 39 vCPU-minutes.", "Of these, the runs added for a study of the band edges with spin–orbit coupling (methods run: r²SCAN+SOC) used 27 vCPU-minutes.", "A calculation may also rest on runs that weren't added for it."]}}